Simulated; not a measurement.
{"formula": "CuAlO2", "space_group": "R-3m", "property": "the electronic and static permittivities, Born charges and optical vibrations at Γ", "method": {"name": "the dielectric response, starting from the crystal as relaxed in LDA", "program": "our DFT code", "run_in": "LDA", "as_run": ["Our DFT code calculated the response to a field and the vibrations at Γ by perturbation theory in LDA, for the relaxed crystal. The k-mesh may be coarse for the vibrations. It wasn't refined further, since a small error in their forces would change the static permittivity by under 4%."], "by_quantity": ["birefringence: LDA, of the electrons alone, at long wavelengths; in size", "refractive index: LDA, of the electrons alone, at long wavelengths"], "in_general": "Perturbation theory gives the electronic permittivity and, except in most magnets, the Born charges. Where it can't take the ground state's functional, another stands in. Harmonic vibrations give the ions' part. Against measurements, r²SCAN's electronic permittivity was typically 5% off (HSE06's 2%), at worst 31% high or 66% low, and the top frequency 3%. Across 120 crystals, r²SCAN's static permittivity was typically 4% off below 20, and 21% above. Our DFT code gives the electrons' response and force constants. A repeat uses VASP. Our own scripts take slopes where runs give only forces or Berry phases, impose symmetry and sum rules, find the modes, and apply Gonze and Lee's formulas."}, "notes": ["Our DFT code calculated the response to a field and the vibrations at Γ by perturbation theory in LDA, for the relaxed crystal. The k-mesh may be coarse for the vibrations. It wasn't refined further, since a small error in their forces would change the static permittivity by under 4%."], "structure": {"cell": {"a": 2.818, "c": 16.722}, "sites": [["Cu", "3a", 0, 0, 0], ["Al", "3b", 0, 0, 0.5], ["O", "6c", 0, 0, 0.1093]], "relaxed_in": "LDA", "starting_structure": "a calculated one from the Materials Project"}, "values": {"electronic_permittivity": 5.69, "static_permittivity": 9.5, "refractive_index": 2.386, "birefringence": 0.372, "lowest_optical_vibration_at_Γ_in_cm⁻¹": 159, "highest_vibration_at_Γ_without_the_longitudinal_shift_in_cm⁻¹": 777, "highest_vibration_at_Γ_with_the_longitudinal_shift_in_cm⁻¹": 881}, "notes_on_the_results": {"notes": ["Electronic permittivity ε∞, with the ions held: 6.27 in the plane of a and b and 4.55 along c, with a mean of 5.69. Well below the gap and above the vibrations, the mean gives a refractive index of 2.386, and the birefringence is 0.372, with the lower index for a field along c.", "Born charges in e, as means over directions: Cu +1.07 (principal values +0.88, +0.88 and +1.44), Al +3.02, O −2.05.", "Static permittivity, with the ions free and the cell held: 10.7 in the plane of a and b and 7.02 along c, with a mean of 9.47. Of the 3.77 that the ions add to the mean, 2.64 comes from the vibration at 519 cm⁻¹ (kinetic energy 51% O and 49% Al), 0.82 from that at 710 cm⁻¹ (66% O and 29% Al) and 0.31 from that at 159 cm⁻¹ (48% Cu, 29% Al and 23% O). The polar vibrations' mean frequency, weighted by what each adds and taken over inverse squares, is 400 cm⁻¹.", "Optical vibrations at Γ, without the longitudinal shift, in cm⁻¹: 159* (×2), 427 (×2), 479*, 519* (×2), 710*, 777. Those marked * are infrared-active. The lowest one's kinetic energy is 48% Cu, 29% Al and 23% O, and the highest one's 100% O. With the field that a long polar wave brings, the highest frequency in any direction is 881 cm⁻¹, and that vibration's kinetic energy is 65% O and 31% Al."]}, "run_times": {"this_calculation": ["Our DFT code, LDA DFPT Γ-point phonons, permittivity and Born charges with their ground state (4 atoms, 400 k-points, 400-point k-mesh for the density and further k-points of its own for the field's response): 20 s on 4 vCPUs (AMD EPYC)."]}}